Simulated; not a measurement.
{"formula": "Sc2Pt2Sn", "space_group": "P4/mbm", "property": "plasma frequency and Fermi velocity", "method": {"name": "r²SCAN", "program": "The DFT code and BoltzTraP2 26.3.1", "known_error": "In our tests on 28 metals, its plasma frequencies missed the measured ones by 13% in the median and were mostly too high, most of all in the magnets Fe and FeSn, at 1.7 and 2.6 times the measured."}, "notes": ["BoltzTraP2 interpolated the bands from 1755 irreducible k-points. The sums over the Fermi surface are at 300 K, without spin–orbit coupling. The plasma frequency is Drude's, unscreened. All electrons are taken to have one mean free path λ, which isn't calculated. Correlations that make electrons heavier are left out."], "structure": {"cell": {"a": 7.56, "c": 3.328}, "sites": [["Sc", "4g", 0.1655, 0.6655, 0], ["Pt", "4h", 0.3686, 0.8686, 0.5], ["Sn", "2b", 0, 0, 0.5]], "relaxed_in": "r²SCAN", "starting_structure": "a calculated one from the Alexandria database"}, "values": {"plasma_frequency_eV": 4.69, "rms_fermi_velocity_1e5_m_per_s": 5.41, "resistivity_times_mean_free_path_1e-16_ohm_m2": 13.9, "lowest_plasma_frequency_eV": 3.57, "highest_plasma_frequency_eV": 6.37, "resistivity_times_mean_free_path_along_best_axis_1e-16_ohm_m2": 9.06, "resistivity_times_mean_free_path_along_worst_axis_1e-16_ohm_m2": 19.0}, "ground_state": {"method": "r²SCAN", "program": "dft", "energy_above_hull_meV_per_atom": 35, "magnetic_order": "none"}, "notes_on_the_results": {"notes": ["The plasma frequency is 3.57 eV in the ab plane and 6.37 along c, with a root mean square of 4.69. On their own k-mesh, these sums have 0.55 states per eV and atom at the Fermi level.", "The resistivity times λ is 19.0 × 10⁻¹⁶ Ω m² in the ab plane and 9.06 along c, with a harmonic mean of 13.9."]}, "run_times": {"this_property": ["r²SCAN single point with band energies (10 atoms, 224 k-points, bands at 54 k-points): 17 s on 4 vCPUs (AMD EPYC).", "r²SCAN single point with band energies, 9 runs (10 atoms, 224 k-points): from 10 s (bands at 280 k-points) to 23 s (bands at 878 k-points) on 16 vCPUs (AMD EPYC), summing to 2.5 min.", "BoltzTraP2, band interpolation and Boltzmann transport, 5 runs (10 atoms, 8 bands): from 5 s (54 irreducible k-points) to 38 s (1,755 irreducible k-points) on 4 vCPUs (AMD EPYC), summing to 71 s.", "Together these used 45 vCPU-minutes."]}}